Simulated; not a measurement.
{"formula": "BiFe2GaO6", "space_group": "C2/c", "property": "altermagnetism and spin splitting", "method": {"name": "r²SCAN+U (U = 2.5 eV on Fe)", "program": "dft", "known_error": "Its classing of a given order agreed with a second analysis for all 137 antiferromagnets in our tests, and r²SCAN overstated the largest splitting by 40% in the one metal that we set against photoemission (Yang et al., arXiv:2405.12575)."}, "notes": ["The remaining notes are on the crystal's structure and ground state.", "In our tests on oxides, the gap in r²SCAN with a U missed measured ones by 0.5 eV on average, and was about as often too wide as too narrow.", "With spin–orbit coupling a gap in r²SCAN+U is usually too narrow, so it needn't be nearer the real one than the gap without.", "r²SCAN+U can choose the wrong magnetic order, or give one to a crystal that really has none."], "structure": {"cell": {"a": 9.074, "b": 10.951, "c": 6.173, "beta": 116.18}, "sites": [["Bi", "4e", 0, 0.1012, 0.25], ["Fe", "8f", 0.1311, 0.4211, 0.1665], ["Ga", "4e", 0, 0.804, 0.25], ["O", "8f", 0.1005, 0.2566, 0.0542], ["O", "8f", 0.1236, 0.4449, 0.4671], ["O", "8f", 0.1234, 0.0743, 0.6819]], "relaxed_in": "r²SCAN+U (U = 2.5 eV on Fe)", "starting_structure": "a calculated one from the Alexandria database"}, "values": {"is_altermagnet": true, "largest_spin_moment_within_a_sphere_μB": 3.82, "wave_type": "d", "mean_splitting_in_the_top_1_eV_of_filled_states_eV": 0.046, "mean_splitting_in_the_bottom_1_eV_of_empty_states_eV": 0.034, "largest_splitting_in_those_filled_states_eV": 0.191, "is_clearly_below_other_sorts_of_order": true, "best_other_order_less_best_altermagnet_meV_per_magnetic_atom": 1.2}, "ground_state": {"method": "r²SCAN+U", "program": "dft", "energy_above_hull_meV_per_atom": 119, "magnetic_order": "antiferromagnetic"}, "notes_on_the_results": {"notes": ["In the calculated order, spins are parallel out to 2.93 Å, and opposed in all of the Fe–Fe pairs at 2.98 Å and in all at 3.54 Å. The real crystal's pattern can be another.", "It is an altermagnet, of d-wave type. No translation or inversion takes one spin's atoms to the other's, but a twofold rotation does. So the two spins' bands are split, with a sign that changes across two surfaces through Γ. Of the orders that were searched, the best that isn't an altermagnet lies 1.9 meV per Fe higher. That compares the best order of each sort on the structure and k-points of the search's rougher runs, and so leaves out what each gains by relaxing. An order that alternates from cell to cell is no altermagnet. For each of the 5 distinct ways to double the cell, the one that is most like this order was also run, with no atom moved from this order's own relaxed structure. The lowest of those, which alternates across the (110) planes, lies 1.2 meV per Fe higher. The energy that is given for the best other order counts the lowest of the doubled cells too.", "The splittings leave out spin–orbit coupling, and are between each band and the same band of the other spin at its k-point. A mean splitting is over a mesh of 251 k-points that is skewed to keep off the planes where symmetry allows no splitting. The largest splitting found in the top 1 eV of the filled states is 0.19 eV, between −1.00 and −0.80 eV from the valence top, at the zone-boundary point k = (0.5, 0.5, 0). Bands are paired in order of energy, which understates a splitting where they cross. Here k is in the reciprocal axes of the conventional cell."]}, "run_times": {"this_property": ["r²SCAN+U single point with band energies (20 atoms, 144 k-points, bands at 125 k-points, spin-polarised): 55 s on 16 vCPUs (AMD EPYC).", "r²SCAN+U single point, 6 runs (spin-polarised): from 17 s (20 atoms, 96 k-points) to 37 s (40 atoms, 48 k-points) on 16 vCPUs (AMD EPYC), summing to 2.7 min.", "Together these used 58 vCPU-minutes."]}}